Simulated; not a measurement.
{"formula": "Mo4O11", "space_group": "Pnma", "property": "surface energy and work function", "of": {"face": "(1 0 0)", "termination": "half a plane of O, with MoO at 0.73 Å beneath it as cut"}, "method": {"name": "r²SCAN on a slab", "program": "dft", "known_error": "In our r²SCAN tests, work functions were 0.2 eV too low on average and up to 0.7 (37 faces of 16 crystals), and five elements' mean surface energies within 21% of measurement; compounds' are untested."}, "notes": ["The surface stress is rough: in our test on one face of a metal, it went from 0.8 to 1.9 N/m with the mesh and the thickness.", "The cut leaves half of one plane on each side, and a face that ends in a whole plane can have very different values.", "The cut breaks 10.8 Mo–O (1.88 to 1.92 Å) bonds per nm², for the two new faces together.", "The slab's atoms weren't shaken in DFT, so any distortion that orders the orbitals at the face may have been missed. In our tests with a U on six faces whose ions have a choice of orbitals, shaking lowered two surface energies, by 12 and 23%.", "The slab is bare and stoichiometric. A learned potential (PET-OMat) chose its cut and starting positions, from which r²SCAN relaxed it. A reconstruction may have been missed, and no other thickness was tried."], "caution": "Some of these results are doubtful; see the notes after them.", "structure": {"cell": {"a": 24.54, "b": 5.492, "c": 6.773}, "sites": [["Mo", "4c", 0.0287, 0.25, 0.1578], ["Mo", "4c", 0.1465, 0.25, 0.8041], ["Mo", "4c", 0.2946, 0.25, 0.6322], ["Mo", "4c", 0.4135, 0.25, 0.9801], ["O", "4a", 0, 0, 0], ["O", "4c", 0.0935, 0.25, 0.9835], ["O", "4c", 0.2235, 0.25, 0.678], ["O", "4c", 0.3357, 0.25, 0.8463], ["O", "4c", 0.4694, 0.25, 0.1573], ["O", "8d", 0.0632, 0.504, 0.3255], ["O", "8d", 0.1248, 0.0021, 0.6588], ["O", "8d", 0.1895, 0.0081, 0.9929]], "relaxed_in": "r²SCAN", "starting_structure": "a measured one from the Crystallography Open Database", "slab": {"atoms": 60, "thickness_A": 24.5, "surface_cell": {"a": 5.49, "b": 6.77, "gamma": 90.0}}}, "values": {"surface_energy_J_per_m2": 0.56, "work_function_eV": 6.13, "tensile_surface_stress_averaged_over_directions_N_per_m": -1.3, "outer_atoms_move_out_from_slab_middle_A": {"O": 0.49}}, "ground_state": {"method": "r²SCAN", "program": "dft", "energy_above_hull_meV_per_atom": 0, "magnetic_order": "none"}, "notes_on_the_results": {"notes": ["Relaxing moves O atoms by up to 1.7 Å, so the values are of a face that has rearranged, and may no longer end as it was cut.", "In r²SCAN+U (U = 2.7 eV on Mo) the crystal is a metal. Here it's relaxed and cut without the U, which our slabs keep only for closed shells, or for magnets with a clear gap. The slab's d or f electrons may still have settled in other orbitals than the crystal's, which isn't checked directly.", "The remaining notes are on the crystal's structure and ground state.", "The ground state's Fermi level lies about 0.9 eV above a gap of about 1.3 eV, with 8 electrons between them for every 60 atoms."]}, "run_times": {"this_property": ["The learned potential PET-OMat, first guess at the structure, which DFT may not use (60 atoms): 19 s on 4 vCPUs (AMD EPYC).", "The learned potential PET-OMat, screening and relaxations of candidate slabs, 6 runs: from 8 s (at most 112 atoms) to 30 min (at most 200 atoms, 11 faces) on 16 vCPUs (Intel Xeon), summing to 48 min.", "r²SCAN relaxation in a fixed cell, 3 runs (cell with vacuum): from 2.7 min (60 atoms, 42 k-points, 9 steps) to 15 min (180 atoms, 10 k-points, 8 steps) on 16 vCPUs (AMD EPYC), summing to 24 min.", "r²SCAN single point, 6 runs: from 77 s (60 atoms, 240 k-points) to 7.5 min (180 atoms, 21 k-points, cell with vacuum) on 16 vCPUs (AMD EPYC), summing to 17 min.", "Together these used 24 vCPU-hours.", "These runs were for 3 cuts of its faces together."]}}